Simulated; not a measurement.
{"formula": "C18H10F2N2O4", "space_group": "P-1", "property": "refractive index and optical absorption", "method": {"name": "r²SCAN+rVV10 by independent particles, moved to HSE06's gap, without excitons, local fields, phonons or spin–orbit coupling", "program": "dft", "known_error": "In our tests on three crystals of molecules or rare-gas atoms the refractive index was 6 to 9% too high, partly because their relaxed cells are denser than the measured ones."}, "notes": ["Local fields, which are strong in a molecule or a molecular ion, would lower the index most along its bonds, and can halve the birefringence, though they hardly changed a carbonate's.", "The onsets rest on HSE06's gap, which is too narrow in such crystals, and leave out excitons, which lower a real edge and so take back much of that error, or reverse it. In our two tests, that gap lay 0.3 and 0.4 eV above the measured edge of absorption.", "Coordinates of k are in the reciprocal axes of the conventional cell."], "caution": "The crystal's structure or ground state is in some doubt; see the notes after the results.", "values": {"refractive_index_at_long_wavelengths": 1.96, "electronic_permittivity": 3.86, "refractive_index_at_589_nm": 2.18, "refractive_index_at_589_nm_by_polarisation": {"at 39° from a": 1.67, "at 35° from c": 2.35, "at 55° from c": 2.44}, "birefringence_at_long_wavelengths": 0.567, "birefringence_at_589_nm": 0.773, "abbe_number": null, "onset_of_direct_absorption_at_1_per_μm_eV": 2.27, "onset_above_band_gap_eV": 0.12, "onset_of_direct_absorption_at_10_per_μm_eV": 2.7, "direct_absorption_at_589_nm_per_μm": 0, "efficiency_of_an_ideal_solar_cell_0.5_μm_thick_by_direct_absorption_percent": 15.7}, "structure": {"cell": {"a": 3.846, "b": 8.81, "c": 11.111, "alpha": 103.88, "beta": 95.15, "gamma": 97.5}, "sites": [["C", "2i", 0.0227, 0.2274, 0.4809], ["C", "2i", 0.0058, 0.8467, 0.9166], ["C", "2i", 0.0376, 0.8164, 0.4119], ["C", "2i", 0.1384, 0.2744, 0.706], ["C", "2i", 0.1905, 0.0331, 0.124], ["C", "2i", 0.1818, 0.8842, 0.034], ["C", "2i", 0.2662, 0.3656, 0.4876], ["C", "2i", 0.3702, 0.4096, 0.7165], ["C", "2i", 0.4404, 0.4592, 0.6077], ["H", "2i", 0.141, 0.3123, 0.2486], ["H", "2i", 0.0849, 0.2358, 0.7886], ["H", "2i", 0.112, 0.8403, 0.6098], ["H", "2i", 0.2242, 0.9212, 0.4153], ["H", "2i", 0.4962, 0.5198, 0.1938], ["O", "2i", 0.0079, 0.7105, 0.8386], ["O", "2i", 0.3491, 0.0654, 0.23], ["N", "2i", 0.3309, 0.409, 0.3833], ["F", "2i", 0.3619, 0.7793, 0.0713]], "relaxed_in": "r²SCAN+rVV10", "starting_structure": "a measured one from the Crystallography Open Database"}, "ground_state": {"method": "r²SCAN+rVV10", "program": "dft", "energy_above_hull_meV_per_atom": 326, "magnetic_order": "none"}, "notes_on_the_results": {"notes": ["Every transition is moved up by 0.81 eV, which makes the least direct gap 2.27 eV, as in HSE06. The band gap in HSE06 is 2.15 eV, and without phonons nothing is absorbed between the two.", "The transition across r²SCAN+rVV10's least direct gap, at the zone-boundary point k = (−0.5, 0.5, 0.5), is forbidden or nearly so: its Kane energy 2|p|²/m is under 0.01 eV. The first transition at that point whose mean Kane energy is 1 eV or more lies 1.56 eV higher.", "Some polarisation reaches 1 per μm at 2.27 eV, and at 2.66 eV all of them do, a spread of 0.40 eV. The first polarisation lies nearly perpendicular to the bc plane and the last at 32° from b, 61° apart.", "Up to 9 eV, the mean ε₂, smoothed by 0.1 eV, has 5 peaks, of which the lowest in energy and the most prominent are 1.3 at 2.7 eV, 6.8 at 3.8 eV, 3.8 at 5.0 eV and 4.1 at 6.0 eV.", "The mean index rises by 0.2728 from 656 to 486 nm, for an Abbe number of 4.3, which doesn't count, since the crystal absorbs at or near those wavelengths.", "Sunlight (AM1.5G) offers 11.6 mA/cm² above the band gap of 2.15 eV, of which a film 500 nm thick on a mirror, with no reflection at its front, absorbs 9.2 by direct transitions. With only the radiative loss of a perfect absorber with that gap, a film's efficiency would be 15.7%.", "The remaining notes are on the crystal's structure and ground state.", "Its volume ends 9% smaller than in the measured structure from which it began. The calculation leaves out thermal and zero-point expansion.", "In our tests on crystals of molecules, so narrow a gap in r²SCAN+rVV10 was typically 25 to 40% narrower than HSE06's, which may itself be too narrow."]}, "run_times": {"this_property": ["HSE06 single point with band energies (36 atoms, 48 k-points, bands at 4 k-points): 23 s on 32 vCPUs (AMD EPYC).", "r²SCAN+rVV10 single point with independent-particle optics (36 atoms, 56 k-points, 28-point k-mesh for the optics, 153 bands, k·p interpolation between the k-points): 26 s on 16 vCPUs (AMD EPYC).", "r²SCAN+rVV10 single point with independent-particle optics (36 atoms, 56 k-points, 1 k-point for the optics, 44 empty bands): 19 s on 16 vCPUs (AMD EPYC).", "Together these used 24 vCPU-minutes."]}}